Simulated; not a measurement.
{"title": "SiH₂Cl₂(g) → SiHCl₂* + H*, at the two atoms of one dimer (bare Si and bare Si) on otherwise H-covered 3C-SiC(001)-2×1", "sort": "dissociative adsorption", "process": "epitaxy on 3C-SiC from the vapour, or its doping, pretreatment or contamination", "equation": "SiH₂Cl₂(g) → SiHCl₂* + H*", "surface": "H-covered 3C-SiC(001)-2×1: rows of dimers, eight to a cell, on the face that ends in Si. Each dangling bond bears H, except at the reacting site. The site is the two atoms of one dimer (Si and Si), which are bare. What it costs to uncover a site isn't counted. In the equation, * marks a group on the surface.", "molecules": ["dichlorosilane"], "series": [{"series": "dissociative adsorption, as the crystal changes (reaction: SiH₂Cl₂(g) → SiHCl₂* + H*; face: (001)-2×1; cover of the other sites: H; site: the two atoms of one dimer)", "what_changes": "the crystal", "here": "3C-SiC, at the two atoms of one dimer (bare Si and bare Si)"}, {"series": "dissociative adsorption, as the reaction changes (crystal: 3C-SiC; face: (001)-2×1; cover of the other sites: H; at the two atoms of one dimer (bare Si and bare Si))", "what_changes": "the reaction", "here": "SiH₂Cl₂(g) → SiHCl₂* + H*"}], "method": {"slab": "The slab has 7 atomic layers, and was built at the bulk's r²SCAN+rVV10 lattice constants. Its lowest two layers are held, as is the underside's ending of H on dimers. The top's reconstruction and cover were chosen, and weren't tested against others. For this record DFT relaxed all but the 48 held atoms of the slab's 142 (Si₆₄C₄₈H₃₀), in a periodic cell of 12.31 by 12.31 Å at 90° (1.52 nm²) that is 25 Å high.", "dft": "Plane-wave PAW DFT in our DFT code, with a cutoff of 510 eV (around which the plane waves fade out), a 2×2 mesh of k-points shifted from Γ by 0.5 and 0.5 of a step, Gaussian smearing of 0.02 eV and a dipole correction. Each gas is one molecule in a box, at the same cutoff. Structures were converged on r²SCAN+rVV10's own forces, to 0.03 eV/Å unless a doubt says otherwise, by our optimiser, in which a learned potential only chooses the next point. Each energy is then a single point with a search for lower electronic states, magnetic ones included. The values in HSE06-D3(BJ), rev-vdW-DF2 and RPBE are such single points on r²SCAN+rVV10's structures, and not those methods' own minima or saddles. RPBE has no dispersion term, so can put a state that dispersion binds, as it does a large adsorbed molecule, far too high.", "search": "Paths were searched with the potential PET-MAD (PET-MAD-S 1.6, learned from r²SCAN without spin), with D3(BJ) added. From 2 choices of reacting atoms it relaxed 113 poses with the bonds half made, tried to climb from 11 of them to saddles, and drove the bonds from 10 other starts, and found 9 paths, repeats included. 4 of the lowest paths were then tried in DFT. The record gives one that runs downhill from the gas if there is one, and otherwise the lowest, preferring those without side reactions. Each saddle has a negative curvature in DFT, and was followed down on both sides. A lower path, or another reaction altogether, may exist. Any barrier between the gas and the path's start wasn't searched for in DFT.", "zero_point_terms": "They are harmonic, from the vibrations of 13 atoms at and around the reacting bonds, with all the others held. Each is for r²SCAN+rVV10's own states, and needn't suit a method whose value is between others.", "warnings": "The optimiser's points go through the program's interface for dynamics, which can warn of a trajectory's energy whenever the search jumps to an unrelated structure. A real change of electronic state at a given structure shows against its single point, and is then listed as a doubt."}, "known_errors": ["This sort of step missed our check against measurements. Against 3 measured activation energies of hydrides' and HCl's sticking on Si(001) and Ge(001), with zero-point terms added and the lowest of our mechanisms for each, r²SCAN+rVV10 was off by 0.33 eV on average (98% of their mean size), and too low in each. On the same structures the error was 0.26 eV (77%) in HSE06-D3(BJ), 0.21 eV (62%) in rev-vdW-DF2, 0.19 eV (57%) in RPBE. An apparent activation energy of sticking is only a rough measure of the saddle's energy from the gas.", "In 94 random steps of this kind, a second search with two to four times the tries found a path more than 0.1 eV lower, or one with no barrier, in 6, where barriers averaged 1.0 eV. Six slower ones hadn't ended, and neither search can find a mechanism that wasn't among its routes.", "On our structures, mostly of non-metals, VASP's single points repeated 133 of r²SCAN+rVV10's barriers to 0.008 eV on average (1% of their mean size), and 159 reaction energies to 0.012 eV (1%). A finer k-mesh moved such values by under 0.01 eV on average (under 1%), and by 0.17 eV at most.", "Energies are electronic ones, extrapolated to no smearing, with no zero-point, thermal or entropy terms and no spin–orbit coupling. They hold for this slab and coverage, and the slab's size wasn't varied for this case."], "doubts": ["Some of these results are doubtful; see the notes after them."], "reacting_bonds": {"site_and_mechanism": "SiHCl₂ goes to a surface Si atom and H to the other", "bonds_to_form": ["Si143–Si12", "H146–Si11"], "bonds_to_break": ["Si143–H146"]}, "outcome": "One saddle was found on the path.", "values": [{"quantity": "barrier", "definition": "The energy of the saddle less that of the path's start.", "eV": {"r²SCAN+rVV10": 0.13, "HSE06-D3(BJ)": 0.08, "rev-vdW-DF2": 0.18, "RPBE": 0.24}, "agreement": "The slab's 3 methods with dispersion span 0.10 eV, or 77% of r²SCAN+rVV10's value.", "zero_point_term_to_add_eV": {"r²SCAN+rVV10": -0.01}}, {"quantity": "saddle's energy from the gas", "definition": "The energy of the saddle less that of the reactants apart. It's negative where the saddle lies below the gas's level.", "eV": {"r²SCAN+rVV10": -0.4, "HSE06-D3(BJ)": -0.66, "rev-vdW-DF2": -0.27, "RPBE": 0.45}, "agreement": "The slab's 3 methods with dispersion agree on the sign, and span 0.39 eV, or 98% of r²SCAN+rVV10's value. RPBE, without dispersion, has the opposite sign to r²SCAN+rVV10.", "zero_point_term_to_add_eV": {"r²SCAN+rVV10": 0.01}}, {"quantity": "reverse barrier", "definition": "The energy of the saddle less that of the path's end.", "eV": {"r²SCAN+rVV10": 2.74, "HSE06-D3(BJ)": 2.82, "rev-vdW-DF2": 2.59, "RPBE": 2.52}, "agreement": "The slab's 3 methods with dispersion span 0.23 eV, or 8% of r²SCAN+rVV10's value.", "zero_point_term_to_add_eV": {"r²SCAN+rVV10": -0.06}}, {"quantity": "largest rise", "definition": "Each method's own largest rise from one state to a later one, between the reactants and the products, among the states that it calculated. In r²SCAN+rVV10 it's from the path's start to the saddle.", "eV": {"r²SCAN+rVV10": 0.13, "HSE06-D3(BJ)": 0.08, "rev-vdW-DF2": 0.18, "RPBE": 0.45}, "agreement": "The slab's 3 methods with dispersion span 0.10 eV, or 77% of r²SCAN+rVV10's value.", "zero_point_term_to_add_eV": {"r²SCAN+rVV10": -0.01}}, {"quantity": "adsorption energy", "definition": "The energy of the path's start less that of the reactants apart. It's negative where the gas binds, before it reacts. Only places near the reacting sites were searched.", "eV": {"r²SCAN+rVV10": -0.53, "HSE06-D3(BJ)": -0.74, "rev-vdW-DF2": -0.46, "RPBE": 0.22}, "agreement": "The slab's 3 methods with dispersion agree on the sign, and span 0.28 eV, or 53% of r²SCAN+rVV10's value. RPBE, without dispersion, has the opposite sign to r²SCAN+rVV10.", "zero_point_term_to_add_eV": {"r²SCAN+rVV10": 0.02}}, {"quantity": "reaction energy", "definition": "The energy of the path's end less that of the reactants apart. It's negative where the step releases energy. The product is the minimum in which this path ends, and may not be the lowest.", "eV": {"r²SCAN+rVV10": -3.14, "HSE06-D3(BJ)": -3.48, "rev-vdW-DF2": -2.86, "RPBE": -2.07}, "agreement": "The slab's 3 methods with dispersion agree on the sign, and span 0.62 eV, or 20% of r²SCAN+rVV10's value. RPBE, without dispersion, has the same sign as r²SCAN+rVV10.", "zero_point_term_to_add_eV": {"r²SCAN+rVV10": 0.07}}], "rate_constants": {"about": "log₁₀ of rates in s⁻¹ over one saddle at one site, by harmonic transition-state theory. Each takes its method's energies, and r²SCAN+rVV10's quantum vibrations of the atoms that the zero-point terms cover, with those under 50 cm⁻¹ raised to that. The spread is that of the methods with dispersion. It isn't the whole error, since tunnelling, other paths, anharmonic motion and the other atoms' entropy are left out. None is given where a barrier is too low for the theory, or from a molecule that the method binds by under 3kT. They haven't been checked against measurements, and aren't rates of growth or etching.", "tables": [{"of": "From the gas over the saddle. It's for a free site and an ideal gas at 1 Torr, and holds while adsorbed molecules mostly desorb again. None is given where they would mostly fill the site.", "rates": [{"celsius": 1100, "log10_per_second": {"r²SCAN+rVV10": 2.5, "HSE06-D3(BJ)": 3.4, "rev-vdW-DF2": 2.0, "RPBE": -0.7}, "spread_in_decades": 1.4}, {"celsius": 1350, "log10_per_second": {"r²SCAN+rVV10": 2.4, "HSE06-D3(BJ)": 3.2, "rev-vdW-DF2": 2.0, "RPBE": -0.3}, "spread_in_decades": 1.2}, {"celsius": 1600, "log10_per_second": {"r²SCAN+rVV10": 2.3, "HSE06-D3(BJ)": 3.0, "rev-vdW-DF2": 2.0, "RPBE": 0.0}, "spread_in_decades": 1.0}]}, {"of": "From the path's start over the saddle. The molecule can desorb instead, so this doesn't rank gases by how readily they react.", "rates": [{"celsius": 1100, "log10_per_second": {"r²SCAN+rVV10": 11.7, "HSE06-D3(BJ)": 11.9, "rev-vdW-DF2": 11.5, "RPBE": null}, "spread_in_decades": 0.4}, {"celsius": 1350, "log10_per_second": {"r²SCAN+rVV10": 11.8, "HSE06-D3(BJ)": 12.0, "rev-vdW-DF2": 11.6, "RPBE": null}, "spread_in_decades": 0.4}, {"celsius": 1600, "log10_per_second": {"r²SCAN+rVV10": 11.8, "HSE06-D3(BJ)": 12.0, "rev-vdW-DF2": null, "RPBE": null}}]}, {"of": "Backwards from the path's end over the saddle.", "rates": [{"celsius": 1100, "log10_per_second": {"r²SCAN+rVV10": 3.4, "HSE06-D3(BJ)": 3.1, "rev-vdW-DF2": 3.9, "RPBE": 4.2}, "spread_in_decades": 0.8}, {"celsius": 1350, "log10_per_second": {"r²SCAN+rVV10": 4.9, "HSE06-D3(BJ)": 4.7, "rev-vdW-DF2": 5.4, "RPBE": 5.6}, "spread_in_decades": 0.7}, {"celsius": 1600, "log10_per_second": {"r²SCAN+rVV10": 6.0, "HSE06-D3(BJ)": 5.8, "rev-vdW-DF2": 6.4, "RPBE": 6.6}, "spread_in_decades": 0.6}]}]}, "notes": ["HSE06-D3(BJ)'s values are less sure, since the program warned of the surface before the step (dispersion reference change)."], "states": {"about": "All of these are r²SCAN+rVV10's, unless a key names another method. An atom's number is its place in the cell, and a bonded neighbour is any atom within about 1.3 times the sum of the covalent radii, which at a saddle can be a mere contact. Energies count from the surface before the step, with any arriving gas far away. An imaginary wavenumber is from DFT's curvature along a direction that the optimiser's model gave, so its size is a lower limit. Stiff vibrations are the harmonic ones above 1300 cm⁻¹, of the atoms around the reacting bonds alone. Bader's charges are left out where their basins were doubtful, and on a slab with covalent bonds between like atoms, where their signs can mislead. Löwdin's are on another scale, and are too positive by the electrons that their orbitals miss, as their mean shows. A slab's gap and edges are those of the whole thin slab at its k-points, surface states and underside included, so they aren't the material's own. Those points omit Γ, so they can overstate even the slab's gap, and serve only to compare states. Where a molecule has no bound empty level, its LUMO is a state of its box. The dipole is the whole cell's, and is positive where its positive end is on top.", "in_order": [{"state": "the surface before the step", "is": "a minimum", "bonded_neighbours_Å": {"Si11": "C23 1.99, C27 1.99, Si12 2.37", "Si12": "C24 1.83, C28 1.83, Si11 2.37"}, "loewdin_charges_e": {"Si11": 0.19, "Si12": 0.81, "mean of all atoms": 0.04}, "gap_eV": {"r²SCAN+rVV10": 1.06, "HSE06-D3(BJ)": 1.6}, "band_edges_from_the_vacuum_eV": {"r²SCAN+rVV10": {"highest_filled": -4.86, "lowest_empty": -3.8}, "HSE06-D3(BJ)": {"highest_filled": -5.11, "lowest_empty": -3.51}}, "dipole_e_Å": 0.04}, {"state": "the arriving gas", "is": "a molecule of SiH₂Cl₂", "lengths_Å": {"Si143–H146": 1.47}, "stiff_vibrations_per_cm": [2268, 2280], "bonded_neighbours_Å": {"Si143": "H146 1.47, H147 1.47, Cl144 2.04, Cl145 2.04", "H146": "Si143 1.47"}, "loewdin_charges_e": {"Si143": 0.97, "H146": -0.08, "mean of all atoms": 0.07}, "homo_lumo_gap_eV": {"r²SCAN+rVV10": 7.38, "HSE06-D3(BJ)": 8.03}}, {"state": "the path's start", "is": "a minimum", "energy_eV": -0.53, "lengths_Å": {"Si143–Si12": 3.71, "H146–Si11": 1.86, "Si143–H146": 1.54}, "stiff_vibrations_per_cm": [1868, 2314], "bonded_neighbours_Å": {"Si11": "C23 1.84, C27 1.84, H146 1.86, Si12 2.37", "Si12": "C24 1.98, C28 1.98, Si11 2.37", "Si143": "H147 1.46, H146 1.54, Cl145 2.02, Cl144 2.03", "H146": "Si143 1.54, Si11 1.86"}, "loewdin_charges_e": {"Si11": 0.77, "Si12": 0.15, "Si143": 0.99, "H146": -0.11, "mean of all atoms": 0.04}, "gap_eV": {"r²SCAN+rVV10": 1.4, "HSE06-D3(BJ)": 1.92}, "dipole_e_Å": 0.25}, {"state": "the saddle", "is": "a saddle", "energy_eV": -0.4, "lengths_Å": {"Si143–Si12": 2.97, "H146–Si11": 1.67, "Si143–H146": 1.63}, "angles_deg": {"H146–Si143–Si12": 85, "Si143–H146–Si11": 109}, "imaginary_wavenumber_per_cm": 84, "stiff_vibrations_per_cm": [1364, 1552, 2300], "bonded_neighbours_Å": {"Si11": "H146 1.67, C23 1.84, C27 1.84, Si12 2.38, Si143 2.68", "Si12": "C24 1.96, C28 1.96, Si11 2.38", "Si143": "H147 1.46, H146 1.63, Cl145 2.03, Cl144 2.08, Si11 2.68", "H146": "Si143 1.63, Si11 1.67"}, "loewdin_charges_e": {"Si11": 0.75, "Si12": 0.19, "Si143": 0.95, "H146": -0.07, "mean of all atoms": 0.04}, "gap_eV": {"r²SCAN+rVV10": 1.71, "HSE06-D3(BJ)": 2.19}, "dipole_e_Å": 0.04}, {"state": "the path's end", "is": "a minimum", "energy_eV": -3.14, "lengths_Å": {"Si143–Si12": 2.38, "H146–Si11": 1.48, "Si143–H146": 3.96}, "stiff_vibrations_per_cm": [2224, 2250], "bonded_neighbours_Å": {"Si11": "H146 1.48, C23 1.88, C27 1.89, Si12 2.39", "Si12": "C28 1.90, C24 1.90, Si143 2.38, Si11 2.39", "Si143": "H147 1.47, Cl145 2.05, Cl144 2.07, Si12 2.38", "H146": "Si11 1.48"}, "loewdin_charges_e": {"Si11": 0.66, "Si12": 0.49, "Si143": 0.76, "H146": -0.07, "mean of all atoms": 0.04}, "gap_eV": {"r²SCAN+rVV10": 2.49, "HSE06-D3(BJ)": 3.03}, "dipole_e_Å": -0.1}]}, "structures": {"about": "Positions in Å of the reacting groups and the atoms that hold them, with the vacuum along +z. The slab is periodic in its plane, so two bonded atoms may be printed a cell apart. The minima and saddles are r²SCAN+rVV10's.", "the path's start": "Si11 6.72 6.16 13.58; Si12 9.06 6.16 13.99; C23 6.16 4.60 12.77; C24 9.21 4.60 12.76; C27 6.17 7.71 12.76; C28 9.22 7.71 12.76; Si143 6.43 6.54 16.58; Cl144 4.84 7.18 17.68; Cl145 7.15 4.80 17.29; H146 5.82 6.25 15.20; H147 7.45 7.58 16.47", "the saddle": "Si11 6.66 6.16 13.58; Si12 9.01 6.15 13.94; C23 6.17 4.59 12.76; C24 9.21 4.60 12.77; C27 6.17 7.72 12.75; C28 9.21 7.71 12.77; Si143 7.12 6.44 16.21; Cl144 5.55 6.92 17.49; Cl145 7.83 4.72 17.00; H146 5.96 6.17 15.09; H147 7.86 7.70 16.17", "the path's end": "Si11 6.49 6.15 13.79; Si12 8.88 6.17 13.83; C23 6.18 4.61 12.76; C24 9.23 4.61 12.79; C27 6.17 7.70 12.76; C28 9.21 7.71 12.77; Si143 9.58 6.51 16.08; Cl144 7.93 7.36 17.00; Cl145 10.05 4.82 17.13; H146 5.76 6.14 15.08; H147 10.68 7.47 16.31"}, "notes_on_the_results": {"doubts": ["One of the potential's lowest adsorbed complexes reacted as DFT relaxed it, by this step or another, so there may be a way with no barrier, or a deeper well before the saddle."]}, "run_times": ["relaxations with the learned potential PET-MAD and D3(BJ) (142 atoms): 204 s on 8 vCPUs (AMD EPYC).", "search for the step's paths with the learned potential PET-MAD and D3(BJ) (147 atoms): 4,519 s on 16 vCPUs (AMD EPYC).", "r²SCAN+rVV10 relaxation in our DFT code, with the learned potential PET-MAD choosing the steps, 4 runs (142 to 147 atoms): 76 to 436 s each on 16 vCPUs (AMD EPYC, Intel Xeon).", "r²SCAN+rVV10 single point in our DFT code, with a search for lower electronic states, 7 runs (142 to 147 atoms): 141 to 421 s each on 16 vCPUs (AMD EPYC, Intel Xeon, Intel Xeon 6975P-C, Intel Xeon Platinum 8488C).", "r²SCAN+rVV10 relaxation of a molecule in our DFT code, with the learned potential PET-MAD choosing the steps (5 atoms): 17 s on 8 vCPUs (AMD EPYC).", "r²SCAN+rVV10 single point of a molecule in our DFT code, with a search for lower electronic states (5 atoms): 21 s on 8 vCPUs (AMD EPYC).", "r²SCAN+rVV10 search for saddles and their ends in our DFT code, with the learned potential PET-MAD choosing the steps (147 atoms): 1,051 s on 16 vCPUs (AMD EPYC).", "rev-vdW-DF2 single point of a molecule in our DFT code, with a search for lower electronic states (5 atoms): 11 s on 8 vCPUs (AMD EPYC).", "RPBE single point of a molecule in our DFT code, with a search for lower electronic states (5 atoms): 7 s on 8 vCPUs (AMD EPYC).", "HSE06-D3(BJ) single point of a molecule in our DFT code, with a search for lower electronic states (5 atoms): 16 s on 8 vCPUs (AMD EPYC).", "rev-vdW-DF2 single point in our DFT code, with a search for lower electronic states (142 atoms): 104 s on 16 vCPUs (AMD EPYC).", "RPBE single point in our DFT code, with a search for lower electronic states (142 atoms): 100 s on 16 vCPUs (AMD EPYC).", "HSE06-D3(BJ) single point in our DFT code, with a search for lower electronic states (142 atoms): 22 s on one H100.", "rev-vdW-DF2 single points on 3 structures in our DFT code, with a search for lower electronic states (147 atoms): 457 s on 16 vCPUs (Intel Xeon).", "RPBE single points on 3 structures in our DFT code, with a search for lower electronic states (147 atoms): 242 s on 16 vCPUs (AMD EPYC).", "HSE06-D3(BJ) single points on 3 structures in our DFT code, with a search for lower electronic states (147 atoms): 58 s on one H100.", "r²SCAN+rVV10 force constants by finite differences in our DFT code, 4 runs (142 to 147 atoms): 670 to 4,361 s each on 16 vCPUs (AMD EPYC, Intel Xeon, Intel Xeon Platinum 8488C).", "r²SCAN+rVV10 force constants by finite differences in our DFT code (5 atoms): 58 s on 8 vCPUs (AMD EPYC)."]}